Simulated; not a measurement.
{"formula": "Ta3Ru4Ge", "space_group": "Pmmm", "property": "electric field gradients and quadrupole couplings", "method": {"name": "r²SCAN", "program": "dft", "known_error": "In our tests on 74 crystals, 83 quadrupole couplings of various elements lay typically 10% from the measured ones, and within 25% four times in five, though small ones can be far off."}, "notes": ["The gradients are for atoms at rest. Vzz is the tensor's principal value of largest size. A coupling is the size of eQVzz/h, for the isotope's tabulated quadrupole moment Q (Stone, IAEA, INDC(NDS)-0833, 2021). A site's number counts its element's sites in the structure's order.", "Spin–orbit coupling is left out, which can move the gradients at and beside Ta. In our tests it moved some heavy elements' by next to nothing, and Bi's in Bi₂Se₃ by over half."], "caution": "Some of these results are doubtful; see the notes after them.", "values": {"sites": {"Ta1": {"Vzz_1e21_V_per_m2": -6.16, "asymmetry": 0.59, "isotope": "181Ta", "quadrupole_coupling_size_MHz": 472, "highest_NQR_line_MHz": 97.5}, "Ta2": {"Vzz_1e21_V_per_m2": -6.47, "asymmetry": 0.0, "isotope": "181Ta", "quadrupole_coupling_size_MHz": 496, "highest_NQR_line_MHz": 106}, "Ru1": {"Vzz_1e21_V_per_m2": 2.36, "asymmetry": 0.75, "isotope": "101Ru", "quadrupole_coupling_size_MHz": 26.3, "highest_NQR_line_MHz": 7.24}, "Ru2": {"Vzz_1e21_V_per_m2": 5.66, "asymmetry": 0.78, "isotope": "101Ru", "quadrupole_coupling_size_MHz": 63.0, "highest_NQR_line_MHz": 17.3}, "Ru3": {"Vzz_1e21_V_per_m2": 4.04, "asymmetry": 0.19, "isotope": "101Ru", "quadrupole_coupling_size_MHz": 44.9, "highest_NQR_line_MHz": 13.4}, "Ge": {"Vzz_1e21_V_per_m2": 2.42, "asymmetry": 0.56, "Vzz_axis": "along a", "isotope": "73Ge", "quadrupole_coupling_size_MHz": 11.5, "highest_NQR_line_MHz": 1.87}}}, "structure": {"cell": {"a": 3.351, "b": 4.26, "c": 8.525}, "sites": [["Ta", "1a", 0, 0, 0], ["Ta", "2r", 0, 0.5, 0.2538], ["Ru", "1f", 0.5, 0.5, 0], ["Ru", "1h", 0.5, 0.5, 0.5], ["Ru", "2s", 0.5, 0, 0.2551], ["Ge", "1c", 0, 0, 0.5]], "relaxed_in": "r²SCAN", "starting_structure": "a calculated one from the Alexandria database"}, "ground_state": {"method": "r²SCAN", "program": "dft", "energy_above_hull_meV_per_atom": 85, "magnetic_order": "none"}, "notes_on_the_results": {"notes": ["By Löwdin's projections, Ge's p orbital along the axis of Vzz holds 0.90 electrons, and the two across it 1.01 each on average. These counts move charge from anions to cations, so they compare only between sites with like neighbours, and to about 0.03 electron. In our tests an imbalance of under 0.2 electron followed the gradient poorly.", "At Ta1, Ta2, Ru1, Ru2 and Ru3, a coarser mesh of k-points may change the gradient by up to a quarter, or by 0.04 × 10²¹ V/m² where it is small."]}, "run_times": {"this_property": ["r²SCAN single point with electric field gradients, 2 runs (8 atoms): 16 s (1,540 k-points) and 20 s (3,136 k-points) on 16 vCPUs (AMD EPYC).", "r²SCAN single point (8 atoms, 704 k-points): 29 s on 4 vCPUs (AMD EPYC).", "Together these used 12 vCPU-minutes."]}}